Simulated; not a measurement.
{"property": "binding energies and charge levels of a defect pair", "host": "monoclinic ZrO₂", "formula": "ZrO2", "space_group": "P2_1/c", "defect": "Nb on a site of Zr next to a vacancy of Zr", "symbol": "Nb_Zr–v_Zr", "method": "The defects' values and the gaps are calculated by DFT, and not measured. The main ones are the hybrid HSE06's, with PBE0's and r²SCAN's beside them where those were obtained. The program is the DFT code, a plane-wave PAW code, at 420 eV, with one mean-value k-point in each supercell. In every functional the cell is held at r²SCAN's lattice, and the host's sites and the distances between them are r²SCAN's. At each charge r²SCAN relaxed many starts in the small cell (sites, bonds made or broken, spins and random moves), and the best of those in the main cell. HSE06 then relaxed the best few at the charges that might be stable, with further starts where a carrier might settle on one atom. PBE0, whose gap is wider, relaxed HSE06's lowest states again. Charged cells have Kumagai and Oba's correction (Phys. Rev. B 89, 195205), by our own code, with the static permittivity. Band edges are the perfect crystal's in the same functional, a hybrid's from a coarse mesh plus r²SCAN's change to a fine one, and they aren't shifted to the measured gap. As a check of the size, r²SCAN's lowest structures were relaxed again in the large cell. There is no spin–orbit coupling, dispersion term or vibrational energy. Each run's spin is collinear and fixed. Open shells with no net spin were tried only on dangling bonds in a covalent crystal, or where some moments had turned over by themselves. Holes on separate anions were mostly tried only with parallel spins, so their net spin is undecided.", "known_error": "Against 60 measured levels of pairs, most of them in Si and none a deep one in an oxide, this method's HSE06 missed by 0.09 eV on average and by at most 0.42, so close levels or spins may be in the wrong order, and 14 of the 60 came out metastable or at or beyond a band's edge. Against 18 measured binding energies HSE06 missed by 0.21 eV on average and by at most 0.74, nearly always binding too strongly. Other functionals' values weren't checked against measurements. Levels in wide-gap oxides and nitrides are probably less sure, since they move with the share of exact exchange. The large cell moved about 95% of r²SCAN's levels and bindings by 0.09 eV or less, though it tends to move a layered host's further. Searching 61 defects again, with three times the random moves, found a lower state in HSE06 for 5 of them, by 0.2 to 0.5 eV, and at 7 of 183 stable charges.", "definitions": "The two parts are nearest neighbours of their kinds of site, and an interstitial lies beside its partner or on an atom beside it. A binding energy is the separate parts' energy less the pair's, so it's positive where they attract. At a fixed charge the parts share it in the cheapest way that their counted states allow, which may leave a hole (h⁺) or an electron (e⁻) to the crystal. At a given Fermi level each has its own stable charge, and electrons come and go at that level. A neutral defect is the lowest of its neutral state and its charged ones with their carriers given to the crystal, at the band's edge or self-trapped. Each charge has the lowest sites, shape and spin that were found for it, so a level may join states on unlike sites. Levels are thermodynamic. Stable charges, structures and unlabelled values are HSE06's. A level at or just beyond an edge is of a localised state, and may lie inside the real gap, above all where HSE06's is too narrow. Another functional's values are for the same charges, from its own valence band, and may lie outside its own gap. They're left out where no such state was obtained in it, or its lowest isn't counted. A state isn't counted if a carrier has over 30% of its weight spread on the far half of the atoms, so shallow, hydrogen-like levels are missing, and such a donor or acceptor shows as charged across the gap. Nor is one in which the host breaks down at an extreme charge, by joining its anions with more holes than the parts bring or by further atoms leaving their sites, though most that have a milder charge's shape do count, as do most pairs with v_O at +2. Such states weren't searched in full. A state's energy is its cell's less the perfect cell's, with its electrons exchanged at the valence band's top and no reservoir for its atoms. Its nearest atoms are in Å from its middle. An atom's moment is the spin in its share of the cell, which can be a neighbour's dangling bond's. A small v is a vacancy.", "notes_with_values_in_HSE06_unless_they_name_another_method": ["Some of these results are doubtful; see the notes after them."], "band_gap_eV": {"HSE06": 5.21, "PBE0": 5.97, "r2SCAN": 4.16}, "binding_energies": {"at_fixed_charge": [{"reaction": "Nb_Zr(+1) + v_Zr(0) → Nb_Zr–v_Zr(+1)", "binding_eV": {"HSE06": 0.21, "PBE0": 0.21, "r2SCAN": 0.22}}, {"reaction": "Nb_Zr(+1) + v_Zr(-1) → Nb_Zr–v_Zr(0)", "binding_eV": {"HSE06": 0.57, "PBE0": 0.57, "r2SCAN": 0.53, "r2SCAN_in_the_large_cell": 0.54}}, {"reaction": "Nb_Zr(+1) + v_Zr(-4) → Nb_Zr–v_Zr(-3)", "binding_eV": {"HSE06": 1.19, "PBE0": 1.2, "r2SCAN": 1.15, "r2SCAN_in_the_large_cell": 1.12}}, {"reaction": "Nb_Zr(0) + v_Zr(-4) → Nb_Zr–v_Zr(-4)", "binding_eV": {"HSE06": 0.33, "PBE0": 0.33, "r2SCAN": 0.32, "r2SCAN_in_the_large_cell": 0.26}}], "by_fermi_level_in_HSE06": [{"fermi_level": "the host's own trapped hole's", "reaction": "Nb_Zr(+1) + v_Zr(0) → Nb_Zr–v_Zr(+1)", "doubt": "Undecided, since in HSE06 it would move by -0.7 eV with the rearranged states that aren't counted.", "binding_eV": {"HSE06": 0.21}}, {"fermi_level": "mid-gap", "reaction": "Nb_Zr(+1) + v_Zr(-4) → Nb_Zr–v_Zr(-3)", "binding_eV": {"HSE06": 1.19}}, {"fermi_level": "the conduction band's bottom", "reaction": "Nb_Zr(-1) + v_Zr(-4) → Nb_Zr–v_Zr(-4) + e⁻", "binding_eV": {"HSE06": -0.44}}], "between_neutral_defects_in_HSE06": {"binding_eV": {"HSE06": 2.4}, "with_their_carriers_in_the_crystal": []}, "further_apart_in_r2SCAN": {"charge": -3, "about": "Some pairings beyond nearest neighbours, on the nearest pair's kinds of site, each relaxed once at its spin, with no search. A negative energy means that it's bound more strongly.", "pairings": [{"sites_apart_Å": 4.56, "energy_above_the_nearest_pair_eV": {"r2SCAN": 0.64}}]}}, "stable_charges_in_HSE06": [1, 0, -3, -4], "charge_transition_levels": [{"transition": "(+1/0)", "above_valence_band_eV": {"HSE06": 1.6, "PBE0": 1.98, "r2SCAN": 0.81}, "below_conduction_band_in_HSE06_eV": 3.61}, {"transition": "(0/-3)", "above_valence_band_eV": {"HSE06": 1.81, "PBE0": 2.2, "r2SCAN": 1.04, "r2SCAN_in_the_large_cell": 1.05}, "below_conduction_band_in_HSE06_eV": 3.39}, {"transition": "(-3/-4)", "above_valence_band_eV": {"HSE06": 4.65, "PBE0": 5.03, "r2SCAN": 4.06, "r2SCAN_in_the_large_cell": 4.08}, "below_conduction_band_in_HSE06_eV": 0.55}], "levels_of_metastable_charges_between": [{"transition": "(0/-1)", "above_valence_band_eV": {"HSE06": 2.14, "r2SCAN": 1.37}, "below_conduction_band_in_HSE06_eV": 3.06}, {"transition": "(-1/-2)", "above_valence_band_eV": {"HSE06": 1.84, "r2SCAN": 0.98}, "below_conduction_band_in_HSE06_eV": 3.37}, {"transition": "(-2/-3)", "above_valence_band_eV": {"HSE06": 1.46, "r2SCAN": 0.78}, "below_conduction_band_in_HSE06_eV": 3.75}], "parts_alone": {"Nb_Zr": {"stable_charges_in_HSE06": [1, 0, -1], "charge_transition_levels": [{"transition": "(+1/0)", "above_valence_band_eV": {"HSE06": 3.79, "PBE0": 4.17, "r2SCAN": 3.23, "r2SCAN_in_the_large_cell": 3.22}, "below_conduction_band_in_HSE06_eV": 1.42}, {"transition": "(0/-1)", "above_valence_band_eV": {"HSE06": 4.43, "PBE0": 4.82, "r2SCAN": 3.72, "r2SCAN_in_the_large_cell": 3.72}, "below_conduction_band_in_HSE06_eV": 0.77}]}, "v_Zr": {"stable_charges_in_HSE06": [0, -1, -4], "charge_transition_levels": [{"transition": "(0/-1)", "above_valence_band_eV": {"HSE06": 1.96, "PBE0": 2.34, "r2SCAN": 1.13, "r2SCAN_in_the_large_cell": 1.1}, "below_conduction_band_in_HSE06_eV": 3.24}, {"transition": "(-1/-4)", "above_valence_band_eV": {"HSE06": 2.02, "PBE0": 2.41, "r2SCAN": 1.25, "r2SCAN_in_the_large_cell": 1.24}, "below_conduction_band_in_HSE06_eV": 3.19}], "levels_of_metastable_charges_between": [{"transition": "(-1/-2)", "above_valence_band_eV": {"HSE06": 2.06, "PBE0": 2.45, "r2SCAN": 1.31, "r2SCAN_in_the_large_cell": 1.33}, "below_conduction_band_in_HSE06_eV": 3.15}, {"transition": "(-2/-3)", "above_valence_band_eV": {"HSE06": 2.27, "PBE0": 2.65, "r2SCAN": 1.39, "r2SCAN_in_the_large_cell": 1.36}, "below_conduction_band_in_HSE06_eV": 2.93}, {"transition": "(-3/-4)", "above_valence_band_eV": {"HSE06": 1.73, "PBE0": 2.12, "r2SCAN": 1.05, "r2SCAN_in_the_large_cell": 1.04}, "below_conduction_band_in_HSE06_eV": 3.48}]}}, "states": [{"method": "HSE06", "charge": 1, "stable_for_fermi_levels_eV": [0.0, 1.6], "net_spin_μB": 0, "structure": "One O lies between the sites, with 2 O at 1.40 to 1.42 Å and 1 Zr at 2.70 Å. One Nb lies on a 7-fold site of Zr, with 7 O at 1.92 to 2.29 Å. A 3-fold site of O is empty, 1.69 Å from the O and 5.41 Å from the Nb. A 7-fold site of Zr is empty, 1.01 Å from the O and 3.39 Å from the Nb. The two empty sites are 2.07 Å apart. Those two atoms are 3.85 Å apart.", "energy_eV": {"HSE06": 3831.85}, "of_which_Kumagai_Oba_correction_eV": -0.196, "nearest_atoms": ["O -0.79 0.09 -0.24", "Nb 2.32 -2.09 0.44", "O -1.13 -1.00 0.58", "O -0.77 -0.36 -1.59", "O 1.89 -0.90 -1.00", "O 3.99 -1.09 0.74", "O 3.49 -3.57 -0.23", "O 1.40 -0.78 1.76", "O 0.84 -3.25 1.37", "O 3.14 -2.86 2.32", "O -3.62 2.00 -1.05", "Zr -2.43 0.84 -2.25", "Zr -2.91 3.24 0.59", "O 1.19 -3.27 -1.17", "O 0.88 2.04 1.58", "O 1.36 2.13 -1.26", "O -2.01 2.30 2.23", "O -1.15 2.30 -2.80", "O -1.09 4.10 0.70", "O -3.49 -0.68 -0.94"], "next_state_found": {"method": "HSE06", "higher_by_eV": {"HSE06": 0.18}, "net_spin_μB": 0, "structure": "One O lies between the sites, with 2 O at 1.40 to 1.42 Å and 1 Zr at 2.64 Å. One Nb lies on a 7-fold site of Zr, with 7 O at 1.90 to 2.31 Å. A 3-fold site of O is empty, 1.68 Å from the O and 4.08 Å from the Nb. A 7-fold site of Zr is empty, 1.12 Å from the O and 4.08 Å from the Nb. The two empty sites are 2.07 Å apart. Those two atoms are 3.13 Å apart."}}, {"method": "HSE06", "charge": 0, "stable_for_fermi_levels_eV": [1.6, 1.81], "net_spin_μB": 1, "structure": "One O lies between the sites, with 1 O at 1.30 Å and 1 Zr at 2.61 Å. One Nb lies on a 7-fold site of Zr, with 7 O at 1.82 to 2.25 Å. A 7-fold site of Zr is empty, 1.41 Å from the O and 3.43 Å from the Nb. A 3-fold site of O is empty, 1.23 Å from the O and 4.57 Å from the Nb. The two empty sites are 2.07 Å apart. Those two atoms are 3.98 Å apart. Its largest moments, in μB, are 0.60 on O and 0.37 on O.", "energy_eV": {"HSE06": 3833.449}, "of_which_Kumagai_Oba_correction_eV": 0, "nearest_atoms": ["O -0.74 0.26 0.84", "Nb 1.14 -1.87 -1.95", "O -0.72 -0.95 1.31", "O -0.05 -0.59 -1.45", "O -0.52 -3.06 -2.27", "O 2.37 -1.04 -0.53", "O 2.62 -0.81 -2.97", "O 1.66 -3.40 -0.60", "O 0.42 -1.32 -3.87", "O -3.04 1.79 -0.38", "Zr -1.74 0.57 -1.55", "O 2.19 -3.45 -3.16", "Zr -2.34 3.02 1.25", "O 1.45 1.88 2.26", "O 1.86 -0.91 2.46", "O 1.91 1.95 -0.60", "O -0.60 2.14 -2.13", "O -1.48 2.16 2.97", "O -2.93 -0.92 -0.32", "O -0.51 3.88 1.35"], "next_state_found": {"method": "HSE06", "higher_by_eV": {"HSE06": 0.06}, "net_spin_μB": 1, "structure": "One O lies between the sites, with 1 O at 1.29 Å and 2 Zr at 2.69 to 2.86 Å. One Nb lies on a 7-fold site of Zr, with 7 O at 1.81 to 2.31 Å. A 7-fold site of Zr is empty, 1.94 Å from the O and 3.38 Å from the Nb. A 3-fold site of O is empty, 1.33 Å from the O and 3.74 Å from the Nb. The two empty sites are 2.05 Å apart. Those two atoms are 4.39 Å apart. Its largest moments, in μB, are 0.56 on O and 0.40 on O."}}, {"method": "HSE06", "charge": -1, "stable_for_fermi_levels_eV": null, "net_spin_μB": 0, "structure": "One O lies between the sites, with 1 O at 1.42 Å and 2 Zr at 2.27 to 2.36 Å. One Nb lies on a 7-fold site of Zr, with 7 O at 1.86 to 2.28 Å. A 7-fold site of Zr is empty, 2.18 Å from the O and 3.34 Å from the Nb. A 3-fold site of O is empty, 1.46 Å from the O and 3.76 Å from the Nb. The two empty sites are 2.05 Å apart. Those two atoms are 3.09 Å apart.", "energy_eV": {"HSE06": 3835.594}, "of_which_Kumagai_Oba_correction_eV": 0.327}, {"method": "HSE06", "charge": -2, "stable_for_fermi_levels_eV": null, "net_spin_μB": 1, "structure": "One Nb lies on a 7-fold site of Zr, with 7 O at 1.79 to 2.42 Å. A 7-fold site of Zr is empty, 3.13 Å from the Nb. Its largest moments, in μB, are 0.90 on O.", "energy_eV": {"HSE06": 3837.43}, "of_which_Kumagai_Oba_correction_eV": 0.811}, {"method": "HSE06", "charge": -3, "stable_for_fermi_levels_eV": [1.81, 4.65], "net_spin_μB": 0, "structure": "One Nb lies on a 7-fold site of Zr, with 7 O at 1.80 to 2.41 Å. A 7-fold site of Zr is empty, 3.12 Å from the Nb.", "energy_eV": {"HSE06": 3838.89}, "of_which_Kumagai_Oba_correction_eV": 1.431, "nearest_atoms": ["Nb 1.14 -0.23 1.04", "O -0.25 0.91 1.10", "O 0.72 -0.87 -0.64", "O 0.15 -1.69 1.86", "O 0.05 1.89 -1.77", "O 2.43 1.32 -0.05", "O 2.03 1.25 2.55", "O 3.00 -1.34 0.19", "O -1.91 -1.39 -2.61", "O -2.85 1.47 0.12", "O 2.44 -1.26 2.79", "O -2.39 -1.48 0.26", "O -2.44 1.41 -2.83"], "next_state_found": {"method": "HSE06", "higher_by_eV": {"HSE06": 0.08}, "net_spin_μB": 0, "structure": "One Nb lies on a 7-fold site of Zr, with 7 O at 1.79 to 2.31 Å. A 7-fold site of Zr is empty, 3.89 Å from the Nb."}}, {"method": "HSE06", "charge": -4, "stable_for_fermi_levels_eV": [4.65, 5.21], "net_spin_μB": 1, "structure": "One Nb lies on a 7-fold site of Zr, with 7 O at 1.81 to 2.43 Å. A 7-fold site of Zr is empty, 3.85 Å from the Nb. Its largest moments, in μB, are 0.77 on Nb.", "energy_eV": {"HSE06": 3843.543}, "of_which_Kumagai_Oba_correction_eV": 2.199, "nearest_atoms": ["Nb 1.42 -1.28 -0.25", "O -0.10 -0.34 -0.52", "O 0.34 -2.88 0.54", "O 0.69 -2.11 -2.09", "O 3.05 -2.44 -1.17", "O 2.19 0.14 1.25", "O 0.43 2.46 0.59", "O 2.61 0.24 -1.39", "O -0.66 0.57 2.39", "O -2.19 2.91 -1.32", "O 2.68 -2.41 1.48", "O -3.20 0.03 1.40", "O -2.66 0.10 -1.54", "O -2.68 3.00 1.54"], "next_state_found": {"method": "HSE06", "higher_by_eV": {"HSE06": 0.07}, "net_spin_μB": 1, "structure": "One Nb lies on a 7-fold site of Zr, with 7 O at 1.87 to 2.36 Å. A 7-fold site of Zr is empty, 3.18 Å from the Nb. Its largest moments, in μB, are 0.72 on Nb."}}, {"method": "HSE06", "charge": -5, "stable_for_fermi_levels_eV": null, "net_spin_μB": 2, "structure": "One Nb lies on a 7-fold site of Zr, with 7 O at 2.13 to 2.26 Å. A 7-fold site of Zr is empty, 4.03 Å from the Nb. Its largest moments, in μB, are 1.45 on Nb.", "energy_eV": {"HSE06": 3848.903}, "of_which_Kumagai_Oba_correction_eV": 3.142}, {"method": "HSE06", "charge": -6, "stable_for_fermi_levels_eV": null, "net_spin_μB": 1, "structure": "One Nb lies between the sites, with 4 O at 1.83 to 2.20 Å. A 7-fold site of Zr is empty, 1.82 Å from the Nb. A 7-fold site of Zr is empty, 1.78 Å from the Nb. The two empty sites are 3.35 Å apart. Its largest moments, in μB, are 0.83 on Nb.", "energy_eV": {"HSE06": 3855.24}, "of_which_Kumagai_Oba_correction_eV": 4.004}, {"method": "HSE06", "charge": -7, "stable_for_fermi_levels_eV": null, "net_spin_μB": 0, "structure": "One Nb lies 0.34 Å from a 7-fold site of Zr, with 7 O at 2.04 to 2.33 Å. A 7-fold site of Zr is empty, 4.17 Å from the Nb.", "energy_eV": {"HSE06": 3861.053}, "of_which_Kumagai_Oba_correction_eV": 5.22}], "search": {"charges_tried": [-7, -6, -5, -4, -3, -2, -1, 0, 1, 2, 3], "r2SCAN_relaxations_in_the_small_cell": 689, "r2SCAN_relaxations_in_the_main_cell": 86, "HSE06_relaxations": 65}, "host_crystal": {"lattice": "relaxed in r²SCAN", "primitive_cell_Å": ["5.1540 0.0000 -0.0098", "0.0000 5.2256 0.0000", "-0.8618 0.0000 5.2606"], "atoms_Å": ["Zr 0.9036 0.2201 1.5249", "Zr 3.3885 5.0055 3.7259", "Zr 3.8195 2.8328 1.0956", "Zr 0.4727 2.3927 4.1552", "O -0.1904 3.8812 2.7459", "O 4.4826 1.3444 2.5049", "O 4.0516 1.2684 5.1352", "O 0.2405 3.9572 0.1156", "O 1.6574 0.8734 3.4432", "O 2.6348 4.3522 1.8076", "O 2.2039 3.4861 4.4379", "O 2.0883 1.7394 0.8129"], "static_permittivity_in_r2SCAN_xx_yy_zz": [22.5, 21.0, 16.8], "supercells": {"small": {"atoms": 72, "nearest_image_Å": 9.6}, "main": {"atoms": 144, "nearest_image_Å": 12.5, "matrix": [[-1, -2, -1], [1, -2, 1], [-2, 1, 1]], "k_point": [0.23, -0.23, 0.208]}, "large": {"atoms": 288, "nearest_image_Å": 16}}}, "notes_on_the_results": {"notes_with_values_in_HSE06_unless_they_name_another_method": ["Nb_Zr–v_Zr(+1) has more of the host's atoms off their sites than at -3, so its further carriers may be held by the rearranged host as much as by the defect.", "Nb_Zr–v_Zr(0) has more of the host's atoms off their sites than at -3, so its further carriers may be held by the rearranged host as much as by the defect.", "Nb_Zr–v_Zr(+2) has a state in which atoms of the host have joined or left their sites to take the further holes, which isn't counted. It would lie under the less positive charges for a Fermi level below 0.85 eV.", "Nb_Zr(+3) has a state in which atoms of the host have joined or left their sites to take the further holes, which isn't counted. It would lie under the less positive charges for a Fermi level below 0.44 eV.", "v_Zr(0) has more of the host's atoms off their sites than at -4, so its further carriers may be held by the rearranged host as much as by the defect.", "v_Zr(-1) has more of the host's atoms off their sites than at -4, so its further carriers may be held by the rearranged host as much as by the defect.", "In r²SCAN, at some Fermi levels, the atoms of v_Zr are lower as another defect of charge +1, which isn't counted. There: One O lies 0.83 Å from a 7-fold site of Zr, with 2 O at 1.31 to 1.40 Å. A 3-fold site of O is empty, 1.84 Å from the O. Its largest moments, in μB, are 0.40 on O, 0.39 on O and 0.10 on O.", "v_Zr(+1) has a state in which atoms of the host have joined or left their sites to take the further holes, which isn't counted. It would lie under the less positive charges for a Fermi level below 0.80 eV.", "v_Zr(+2) has a state in which atoms of the host have joined or left their sites to take the further holes, which isn't counted. It would lie under the less positive charges for a Fermi level below 0.60 eV.", "In HSE06 the host traps a hole by itself, 0.17 eV from the band's edge, so a further one that a defect holds no more than 0.05 eV deeper isn't counted."]}, "run_times": ["search of many r²SCAN relaxations, four at a time, in the small cell, 17 runs (71 to 72 atoms): 724 to 3,264 s each on 16 vCPUs (AMD EPYC, Intel Xeon).", "r²SCAN relaxation, in the main cell, 88 runs: 39 to 598 s each on 8 vCPUs (AMD EPYC, Intel Xeon).", "HSE06 band edges, in the primitive cell (12 atoms): 15 s on 32 vCPUs (AMD EPYC).", "r²SCAN band edges, in the primitive cell, 2 runs (12 atoms): 4 to 33 s each on 32 vCPUs (AMD EPYC).", "HSE06 relaxation, in the main cell, 66 runs: 7 to 27 s each on one H100.", "r²SCAN relaxation, in the large cell, 6 runs: 4 to 11 s each on one H100.", "PBE0 relaxation, in the main cell, 6 runs: 6 to 15 s each on one H100.", "PBE0 band edges, in the primitive cell (12 atoms): 13 s on 32 vCPUs (AMD EPYC)."]}